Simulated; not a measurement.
{"formula": "CsCeZnS3", "space_group": "Cmcm", "property": "core-level binding energy in X-ray photoemission", "of": {"line": "Cs 3d5/2"}, "method": {"name": "HSE06 without the valence electrons' spin–orbit coupling, with a core electron taken out of one atom in a supercell of 48 atoms, and the valence electrons relaxed (ΔSCF)", "program": "dft", "known_error": "In our tests without moments, this calculation in HSE06 put 15 measured lines of elements past Ti too low by 0.4 to 2.8 eV, and in our runs it put the 3d lines of Ba and Cs about 5 eV below estimates that add r²SCAN's shift to the metal's measured line, so only differences between one element's crystals should be set against measurements."}, "notes": ["The spins were started in the crystal's antiferromagnetic order.", "Counted from the valence band's top, an energy tells as much of that top as of the atom's charge, and a spectrum that is counted from the Fermi level would lie higher.", "The energies are the calculation's own, with no measured line to set their scale. In the supercell, the DFT code's search for a lower state of the electrons was off. Satellites, vibrations and surfaces are left out.", "The remaining notes are on the crystal's structure and ground state.", "r²SCAN leaves the 4f electron of trivalent Ce at the Fermi level, which can make an insulator a metal. A partly filled 4f shell has several states in r²SCAN, and a calculation can end in one that is up to 0.1 eV per atom above the lowest.", "r²SCAN+rVV10 can choose the wrong magnetic order, or give one to a crystal that really has none."], "caution": "The crystal's structure or ground state is in some doubt; see the notes after the results.", "values": {"binding_energy_from_the_valence_band_top_eV": 719.55, "counted_from": "the valence band's top"}, "structure": {"cell": {"a": 4.134, "b": 15.169, "c": 10.957}, "sites": [["Cs", "4c", 0, 0.2614, 0.25], ["Ce", "4a", 0, 0, 0], ["Zn", "4c", 0, 0.5411, 0.25], ["S", "4c", 0, 0.9503, 0.25], ["S", "8f", 0, 0.3813, 0.5694]], "relaxed_in": "r²SCAN+rVV10", "starting_structure": "a calculated one from the Alexandria database"}, "ground_state": {"method": "r²SCAN+rVV10", "program": "dft", "energy_above_hull_meV_per_atom": 0, "magnetic_order": "antiferromagnetic"}, "notes_on_the_results": {"notes": ["The same calculation in plain r²SCAN gives 724.58 eV. Part of that difference is the core's own, and alike in all of the element's crystals.", "The hole leaves the supercell charged. The DFT code adds 0.37 eV for its periodic images, with the electrons' permittivity of 4.0 to 5.4 that it gives in PBEsol+U.", "The remaining notes are on the crystal's structure and ground state.", "Beside the open 4f shell of trivalent Ce, the gap in r²SCAN+rVV10 usually opens at the 4f levels, and one of this size was typically a third of HSE06's in our tests."]}, "run_times": {"this_property": ["HSE06 single point (24 atoms, 16 k-points, spin-polarised): 20 min on 16 vCPUs (AMD EPYC).", "PBEsol+U DFPT permittivity and Born charges with their ground state (24 atoms, 60 k-points, 96-point k-mesh for the field's response in a reduced basis, spin-polarised): 9.1 min on 32 vCPUs (AMD EPYC).", "pydefect, image-charge correction: 2 s on 4 vCPUs (Intel Xeon).", "HSE06 ΔSCF core-level binding energy from a ground state and a core-hole run (48 atoms, 8 k-points, spin-polarised): 3.9 h on 32 vCPUs (Intel Xeon).", "r²SCAN+rVV10 single point (24 atoms, 16 k-points, spin-polarised): 45 s on 16 vCPUs (AMD EPYC).", "r²SCAN single point (24 atoms, 16 k-points, spin-polarised): 29 s on 16 vCPUs (AMD EPYC).", "r²SCAN ΔSCF core-level binding energy from a ground state and a core-hole run (48 atoms, 8 k-points, spin-polarised): 5.3 min on 16 vCPUs (Intel Xeon).", "Together these used 137 vCPU-hours."]}}